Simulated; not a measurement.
{"formula": "AgPSe4", "space_group": "P-1", "property": "relaxed structure and formation energy", "method": {"name": "r²SCAN+rVV10", "program": "dft", "known_error": "On crystals of molecules or chains in our tests, it missed measured formation enthalpies by 0.07 eV per atom and volumes by 3% on average. Its competing phases and elements may have used one too. Put on one zero, their energies agreed within 0.13 meV per atom in nine of ten, but about one magnetic run in fifty ended in another state."}, "notes": ["DFT took every step of the relaxation. No distortion of lower symmetry was looked for, except any that an order of spins or orbitals brings, so the crystal may be unstable against one.", "The hull is built from a list of measured and predicted phases of these elements, in the same method. Most of those were relaxed by a learned potential and then loosely by DFT, which in a few left the potential's cell as it was.", "In our tests the cohesive energies of 22 transition metals missed by 0.4 eV per atom on average, and a compound carries its elements' errors in proportion.", "A label such as Ag1 counts that element's sites, in the structure's order.", "The formation energy is relative to fcc Ag, black P (measured enthalpies usually start from red P or else from white P, which lies higher) and trigonal Se.", "Our list of phases has no other structure of this formula, so none was compared.", "r²SCAN+rVV10 puts Cu's and Ag's filled d levels too high, so such a compound's gap is typically 0.6 to 1.1 eV too narrow, and can close."], "caution": "Some of these results are doubtful; see the notes after them.", "structure": {"cell": {"a": 6.022, "b": 7.312, "c": 7.989, "alpha": 83.17, "beta": 97.42, "gamma": 80.21}, "sites": [["Ag", "1a", 0, 0, 0], ["Ag", "1h", 0.5, 0.5, 0.5], ["P", "2i", 0.1923, 0.7221, 0.7357], ["Se", "2i", 0.1236, 0.258, 0.1513], ["Se", "2i", 0.1448, 0.7465, 0.4561], ["Se", "2i", 0.3304, 0.9557, 0.8384], ["Se", "2i", 0.4305, 0.4494, 0.8032]], "relaxed_in": "r²SCAN+rVV10", "before_relaxation": {"source": "a calculated one from the Alexandria database", "space_group": "P-1", "cell": {"a": 6.283, "b": 7.659, "c": 8.778, "alpha": 79.61, "beta": 86.77, "gamma": 78.97}, "sites": [["Ag", "1a", 0, 0, 0], ["Ag", "1h", 0.5, 0.5, 0.5], ["P", "2i", 0.2415, 0.7527, 0.7452], ["Se", "2i", 0.0896, 0.2313, 0.1474], ["Se", "2i", 0.2516, 0.8039, 0.4886], ["Se", "2i", 0.3577, 0.9613, 0.8501], ["Se", "2i", 0.4495, 0.4799, 0.7908]]}}, "values": {"formation_energy_eV_per_atom": -0.013, "energy_above_hull_meV_per_atom": 83, "cohesive_energy_eV_per_atom": 2.93, "band_gap_eV": 0.59, "gap_is_direct": false, "least_direct_gap_eV": 0.73, "density_g_per_cm3": 4.44, "volume_Å3_per_atom": 28.35, "magnetic_order": "none", "dimensions_of_bonding": 1, "is_polar": false, "nearest_neighbours_Å": {"P–Se": 2.2, "Ag–Se": 2.51}, "neighbours": {"Ag1 and Ag2": "4 Se at 2.51 to 2.52 Å [AgSe₄ square, angles 84 to 96°]", "P": "4 Se (2 at 2.20, 1 at 2.21 and 1 at 2.22 Å)", "Se1, Se2, Se3 and Se4": "1 P at 2.20 to 2.22 Å and 1 Ag at 2.51 to 2.52 Å (P–Se–Ag 85 to 88°)"}, "lowest_mixture_of_other_formulas": [{"formula": "Ag2PSe3", "space_group": "P2_12_12_1", "share_of_atoms": 0.5, "formation_energy_eV_per_atom": -0.162, "structure_is_from": "the Materials Project"}, {"formula": "P2Se7", "space_group": "P-1", "share_of_atoms": 0.375, "formation_energy_eV_per_atom": -0.041, "structure_is_by_analogy": true}, {"formula": "Se", "share_of_atoms": 0.125}], "energy_above_that_mixture_meV_per_atom": 83}, "notes_on_the_results": {"notes": ["With a gap as narrow as this crystal's, r²SCAN+rVV10 can put the wrong valley lowest, as it does in Ge.", "The crystal's relaxation moved far from the starting structure.", "Through its 4 Se, each Ag shares edges with 2 P. Through its 4 Se, P shares edges with 2 Ag.", "The strongest bonds, judged by their lengths, form chains, and the shortest contact between those is Se–Se at 3.28 Å.", "Started from a learned potential's guess instead, DFT relaxes the crystal into another form, which isn't clearly lower.", "No moments survive from a start with parallel spins.", "The band gap is indirect, from a point near k = (0.33, −0.08, 0.38) to a point near k = (0.37, 0.02, 0.03). The least direct gap lies at a point near k = (0.34, −0.04, 0.07). Here k is in the reciprocal axes of the conventional cell."]}, "run_times": {"relaxation_and_ground_state": ["The learned potential PET-MAD, first guess at the structure, which DFT may not use (12 atoms): 12 s on 4 vCPUs (Intel Xeon).", "r²SCAN+rVV10 single point, 5 runs (12 atoms): from 10 s (24 k-points, spin-polarised) to 21 s (128 k-points) on 16 vCPUs (AMD EPYC), summing to 82 s.", "r²SCAN+rVV10 relaxation, 8 runs (12 atoms): from 9 s (36 k-points, 2 steps) to 55 s (60 k-points, 12 steps) on 16 vCPUs, summing to 3.4 min.", "r²SCAN+rVV10 single point with band energies, 3 runs (12 atoms, 72 k-points): from 10 s (bands at 15 k-points) to 23 s (bands at 231 k-points) on 16 vCPUs (AMD EPYC), summing to 48 s.", "Together these used 90 vCPU-minutes."]}}